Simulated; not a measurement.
{"formula": "AuAlS2", "space_group": "Pccm", "property": "Mössbauer parameters", "of": {"nucleus": "197Au"}, "method": {"name": "r²SCAN+rVV10", "program": "dft", "known_error": "Those of linear gold(I) were 11 to 38% too small, and those of square-planar gold(III) up to 1.9 mm/s off, most of all where the measured one is near zero."}, "notes": ["Spin–orbit coupling is left out, which can move the gradients at and beside Au. In our tests it moved some heavy elements' by next to nothing, and Bi's in Bi₂Se₃ by over half.", "The remaining notes are on the crystal's structure and ground state.", "The gap in r²SCAN+rVV10 is typically 20 to 30% too narrow, by our tests.", "With spin–orbit coupling a gap in r²SCAN+rVV10 is usually too narrow, so it needn't be nearer the real one than the gap without."], "caution": "The crystal's structure or ground state is in some doubt; see the notes after the results.", "values": {"sites": {"Au": {"isomer_shift_mm_per_s": null, "quadrupole_splitting_mm_per_s": -4.79, "Vzz_1e21_V_per_m2": -44.2, "asymmetry": 0.36, "Vzz_axis": "towards a neighbouring S"}}}, "structure": {"cell": {"a": 4.531, "b": 6.5, "c": 5.992}, "sites": [["Au", "2a", 0, 0, 0], ["Al", "2g", 0, 0.5, 0.25], ["S", "4q", 0.2613, 0.3074, 0]], "relaxed_in": "r²SCAN+rVV10", "starting_structure": "a calculated one from the Alexandria database"}, "ground_state": {"method": "r²SCAN+rVV10", "program": "dft", "energy_above_hull_meV_per_atom": 65, "magnetic_order": "none"}, "notes_on_the_results": {"notes": ["The parameters are for atoms at rest. Velocities are for the γ ray of 77.3 keV. The splitting has the sign of eQVzz, for the ground level's tabulated quadrupole moment Q of +547 mb (Stone, IAEA, INDC(NDS)-0833, 2021).", "At Au the isomer shift comes out as +1.44 mm/s.", "By Löwdin's projections in the DFT code, Au's d orbitals hold 9.70 electrons, and dxy + dx²−y² − (dxz + dyz)/2 − dz² is +0.22, with z along the axis of Vzz. These counts move charge from anions to cations, so they compare only between sites with like neighbours, and to about 0.03 electron. A positive imbalance makes Vzz more positive, but uneven p orbitals, which aren't counted, often outweigh it.", "The isomer shift is against a source in Pt, from the density at the nucleus by a straight line that is fitted to the measured shifts of 12 sites. It misses those by nearly a fifth of their range, so the shift isn't given as a value.", "The remaining notes are on the crystal's structure and ground state.", "The crystal's relaxation moved far from the starting structure.", "The crystal lies 65 meV per atom above another structure of this formula, one from OQMD in space group R-3m."]}, "run_times": {"this_property": ["r²SCAN+rVV10 single point with electric field gradients (8 atoms, 240 k-points): 24 s on 4 vCPUs (Intel Xeon).", "r²SCAN+rVV10 single point (8 atoms, 240 k-points): 13 s on 4 vCPUs (AMD EPYC).", "Together these used 2.5 vCPU-minutes."]}}